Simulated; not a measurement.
{"formula": "PbCuPuS3", "space_group": "P2_1/m", "property": "magnetic ground state among collinear orders", "method": {"name": "r²SCAN", "program": "dft", "known_error": "On compounds of Ce, Yb and the actinides in our tests, it told rightly whether a magnet has a net moment or is an antiferromagnet in 29 of 41, and gave moments to 30 of 43 that have no magnetic order."}, "notes": ["The moments are spins alone, and a site's is that within a sphere whose radius is about 0.4 of its atom's shortest bond.", "A label such as S1 counts that element's sites, in the structure's order.", "The values with spin–orbit coupling rest on a further run, with no atom moved and the spins started along c. All the others leave it out. A small change in an actinide's spin doesn't show that the coupling matters little.", "A partly filled 5f shell has several states in r²SCAN, and a calculation can end in one that is up to 0.1 eV per atom above the lowest, with another gap and another ranking of the magnetic orders. An order of the 5f electrons can distort a crystal far more here than it really does: in our tests it strained a cubic one by 3.5%.", "The moments on plutonium are the spins alone, without the orbital moment, which opposes the spin and is usually as large or larger. The real moments on plutonium, and their order, may be quite different, or they may vanish. With five 5f electrons plutonium's real moment is about 1 μB at most, and with six it is zero, so a larger spin here doesn't mean a larger real moment.", "r²SCAN puts the filled 5f levels of plutonium too high and the empty ones too low, so the real gap may be much wider than r²SCAN's.", "The ground state's two gaps alone don't show whether spin–orbit coupling has inverted the bands.", "With spin–orbit coupling a gap in r²SCAN is usually too narrow, unless the bands are inverted, so it needn't be nearer the real one than the gap without."], "caution": "Some of these results are doubtful; see the notes after them.", "structure": {"cell": {"a": 4.001, "b": 10.538, "c": 6.78, "beta": 107.04}, "sites": [["Pb", "2e", 0.3144, 0.25, 0.4896], ["Cu", "2e", 0.5284, 0.25, 0.0572], ["Pu", "2a", 0, 0, 0], ["S", "2e", 0.9225, 0.25, 0.8544], ["S", "4f", 0.365, 0.5752, 0.7256]], "relaxed_in": "r²SCAN", "starting_structure": "a calculated one from the Alexandria database"}, "values": {"magnetic_order": "ferromagnetic", "kind_of_order_is_decided_in_this_method": false, "net_moment_μB_per_formula_unit": 5.0, "magnetisation_T": 0.43, "site_moments_μB": {"Pu": 4.73, "S1": -0.03, "S2": -0.04}, "with_spin_orbit": {"sizes_of_spin_moments_μB": {"Pu": 4.54}, "net_spin_moment_μB_per_formula_unit": 4.84}, "without_it_on_the_same_k_points": {"sizes_of_spin_moments_μB": {"Pu": 4.73}, "net_spin_moment_μB_per_formula_unit": 5.0}, "list_of_orders_from_another_structure_or_filling": [{"order": "spins opposed in all of the Pu–Pu pairs at 3.99 Å, none at 5.25 Å and half at 6.76 Å", "energy_meV_per_magnetic_atom": -5.8}, {"order": "spins opposed in all of the Pu–Pu pairs at 3.99 Å, half at 5.25 Å and half at 6.76 Å", "energy_meV_per_magnetic_atom": -4.0}, {"order": "spins opposed in all of the Pu–Pu pairs at 3.99 Å, all at 5.25 Å and half at 6.76 Å", "energy_meV_per_magnetic_atom": -2.5}, {"order": "parallel spins", "energy_meV_per_magnetic_atom": 0}]}, "ground_state": {"method": "r²SCAN", "program": "dft", "energy_above_hull_meV_per_atom": 15}, "notes_on_the_results": {"notes": ["By their coarse meshes of k-points, the list's energies can be several meV off.", "The runs in the list of orders had another structure, spin state or filling of the orbitals than the ground state, so their energies don't measure the coupling of its spins.", "The crystal's relaxation began in space group Cmcm with 12 atoms in the primitive cell, and didn't keep that symmetry.", "The magnetic order is undecided, since an order that lay near or below parallel spins in rougher runs has no final run on this structure. The values are for the lowest that has one. The pairs that S bridges at over 140° are Pu–S–Pu at 5.27 Å (141°).", "This is the lowest state found from nine collinear starts. The list's distances and energies, per Pu, are from rougher runs with fewer k-points, on the structure to which parallel spins first relaxed. With the two compared states relaxed and with the full k-points, the best other state lies 6.6 meV per Pu higher. The gap depends on the magnetic order: on the k-points of the final runs in r²SCAN, an order with opposed spins at +6.6 meV per Pu has a gap about 0.3 eV wider than the given order's. The list leaves out further states, from +2.1 up.", "Parallel spins gain 37 meV per Pu by a distortion that changes the crystal's symmetry, to which an opposed order led. Much of that gain may come from another filling of the f orbitals, and not from the atoms' moves.", "Another order, which lay 4.0 meV per Pu below parallel spins in the rougher runs, has no final run on this state's structure. So their lead may be smaller."]}}